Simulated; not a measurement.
{"formula": "Ag2Zn3Al2", "space_group": "C2/m", "property": "plasma frequency and Fermi velocity", "method": {"name": "r²SCAN", "program": "The DFT code and BoltzTraP2 26.3.1", "known_error": "In our tests on 28 metals, its plasma frequencies missed the measured ones by 13% in the median and were mostly too high, most of all in the magnets Fe and FeSn, at 1.7 and 2.6 times the measured."}, "notes": ["BoltzTraP2 interpolated the bands from 3692 irreducible k-points. The sums over the Fermi surface are at 300 K, without spin–orbit coupling. The plasma frequency is Drude's, unscreened. All electrons are taken to have one mean free path λ, which isn't calculated. Correlations that make electrons heavier are left out."], "caution": "The crystal's structure or ground state is in some doubt; see the notes after the results.", "values": {"plasma_frequency_eV": 7.55, "rms_fermi_velocity_1e5_m_per_s": 11.0, "resistivity_times_mean_free_path_1e-16_ohm_m2": 10.2, "lowest_plasma_frequency_eV": 5.15, "highest_plasma_frequency_eV": 8.92, "resistivity_times_mean_free_path_along_best_axis_1e-16_ohm_m2": 7.7, "resistivity_times_mean_free_path_along_worst_axis_1e-16_ohm_m2": 18.3}, "structure": {"cell": {"a": 8.99, "b": 3.002, "c": 8.18, "beta": 83.17}, "sites": [["Ag", "4i", 0.4319, 0, 0.2876], ["Zn", "2a", 0, 0, 0], ["Zn", "4i", 0.2825, 0, 0.8653], ["Al", "4i", 0.1461, 0, 0.4201]], "relaxed_in": "r²SCAN", "starting_structure": "a calculated one from the Alexandria database"}, "ground_state": {"method": "r²SCAN", "program": "dft", "energy_above_hull_meV_per_atom": 61, "magnetic_order": "none"}, "notes_on_the_results": {"notes": ["The plasma frequency is 8.92 eV along b, 8.07 at 13° from c and 5.15 at 13° from the normal to the bc plane, with a root mean square of 7.55. On their own k-mesh, these sums have 0.28 states per eV and atom at the Fermi level.", "The resistivity times λ is 7.70 × 10⁻¹⁶ Ω m² along b, 9.13 at 13° from c and 18.3 at 13° from the normal to the bc plane, with a harmonic mean of 10.2.", "The remaining notes are on the crystal's structure and ground state.", "The crystal's relaxation moved far from the starting structure."]}, "run_times": {"this_property": ["r²SCAN single point with band energies, 11 runs (7 atoms, 432 k-points): from 8 s (bands at 320 k-points) to 17 s (bands at 923 k-points) on 16 vCPUs (AMD EPYC), summing to 2.1 min.", "BoltzTraP2, band interpolation and Boltzmann transport, 3 runs (7 atoms): from 8 s (5 bands, 574 irreducible k-points) to 16 s (5 bands, 1,411 irreducible k-points) on 4 vCPUs (AMD EPYC), summing to 33 s.", "BoltzTraP2, band interpolation and Boltzmann transport (7 atoms, 5 bands, 3,692 irreducible k-points): 43 s on 32 vCPUs (AMD EPYC).", "Together these used 58 vCPU-minutes."]}}